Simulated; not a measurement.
{"formula": "Sb4As3", "space_group": "R-3m", "property": "band gap", "method": {"name": "HSE06, without phonons or spin–orbit coupling, but for the values that name the coupling", "program": "dft", "known_error": "In our tests HSE06 closed several narrow gaps, of up to 0.3 eV, and an optical one of 0.75 eV. A zero can also be false where the real crystal has a lower symmetry."}, "values": {"band_gap_eV": 0.0, "band_gap_with_spin_orbit_eV": 0.0}, "structure": {"cell": {"a": 4.092, "c": 77.257}, "sites": [["Sb", "6c", 0, 0, 0.0316], ["Sb", "6c", 0, 0, 0.1771], ["Sb", "6c", 0, 0, 0.2549], ["Sb", "6c", 0, 0, 0.4581], ["As", "6c", 0, 0, 0.1071], ["As", "6c", 0, 0, 0.3194], ["As", "6c", 0, 0, 0.3941]], "relaxed_in": "r²SCAN+rVV10", "starting_structure": "a calculated one, made by putting other elements into a structure from the Materials Project or the Crystallography Open Database and relaxing it with the learned potential PET-OMat"}, "ground_state": {"method": "r²SCAN+rVV10", "program": "dft", "energy_above_hull_meV_per_atom": 18, "band_gap_eV": 0.0, "band_gap_with_spin_orbit_eV": 0.0, "magnetic_order": "none"}, "notes_on_the_results": {"notes": ["The valence and conduction bands overlap, by at least 0.37 eV.", "When HSE06 is made self-consistent with spin–orbit coupling, any gap is still under 0.05 eV."]}, "run_times": {"this_property": ["HSE06 single point with band energies (14 atoms, 49 k-points, bands at 9 k-points): 1.9 min on 16 vCPUs (Intel Xeon).", "HSE06+SOC single point with band energies (14 atoms, 49 k-points, bands at 2 k-points): 7.5 min on 16 vCPUs (AMD EPYC).", "Together these used 2.5 vCPU-hours."]}}